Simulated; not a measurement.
{"formula": "LiAlSi2O6·H2O", "space_group": "P1", "property": "a calculation that gave no result", "of": {"calculation": "a switching path"}, "method": {"name": "a switching path, for the crystal as relaxed in r²SCAN", "program": "The DFT code for the ground state"}, "notes": ["The remaining notes are on the crystal's structure and ground state.", "The gap in r²SCAN is typically 20 to 30% too narrow, by our tests."], "caution": "The crystal's structure or ground state is in some doubt; see the notes after the results.", "structure": {"cell": {"a": 4.932, "b": 7.627, "c": 8.593, "alpha": 114.5, "beta": 90.02, "gamma": 90.13}, "sites": [["Li", "1a", 0, 0, 0], ["Li", "1a", 0.4977, 0.7185, 0.386], ["Al", "1a", 0.0086, 0.9348, 0.3195], ["Al", "1a", 0.496, 0.9648, 0.7994], ["H", "1a", 0.2962, 0.3791, 0.217], ["H", "1a", 0.4366, 0.3867, 0.379], ["H", "1a", 0.7936, 0.3356, 0.1704], ["H", "1a", 0.9391, 0.33, 0.0103], ["Si", "1a", 0.4286, 0.3851, 0.8073], ["Si", "1a", 0.5089, 0.8082, 0.0793], ["Si", "1a", 0.9305, 0.3687, 0.5957], ["Si", "1a", 0.9962, 0.7742, 0.5921], ["O", "1a", 0.0319, 0.1793, 0.4408], ["O", "1a", 0.1127, 0.4141, 0.7668], ["O", "1a", 0.3173, 0.8252, 0.6113], ["O", "1a", 0.3307, 0.8384, 0.2468], ["O", "1a", 0.3727, 0.9137, 0.9687], ["O", "1a", 0.457, 0.43, 0.2885], ["O", "1a", 0.4536, 0.2076, 0.858], ["O", "1a", 0.5337, 0.5772, 0.9658], ["O", "1a", 0.612, 0.3544, 0.64], ["O", "1a", 0.8112, 0.8936, 0.1378], ["O", "1a", 0.8403, 0.9011, 0.7698], ["O", "1a", 0.869, 0.8131, 0.4351], ["O", "1a", 0.9568, 0.2873, 0.1012], ["O", "1a", 0.9549, 0.5461, 0.54]], "relaxed_in": "r²SCAN", "starting_structure": "a measured one from the Crystallography Open Database"}, "ground_state": {"method": "r²SCAN", "program": "dft", "energy_above_hull_meV_per_atom": 2, "magnetic_order": "none"}, "notes_on_the_results": {"notes": ["The polarisation would be the change from a reference, a non-polar structure halfway to the reversed crystal, and each one that DFT was given couldn't be relaxed, or changed too far as it relaxed. The search found only far references, which take a large shear, or a shift of over 1.2 Å for some atom or 0.56 Å as a root mean square. A real crystal may well not switch by so long a route.", "The remaining notes are on the crystal's structure and ground state.", "Learned potentials relaxed some other structures of this formula and put them higher, and DFT didn't calculate them, so one may still be lower."]}, "run_times": {"this_calculation": ["The learned potential PET-OMat, screening of polarisation-switching paths (26 atoms, 2 paths): 42 s on 4 vCPUs (AMD EPYC).", "r²SCAN relaxation, 6 runs (26 atoms): from 13 s (180 k-points, 2 steps) to 38 s (36 k-points, 21 steps) on 16 vCPUs (Intel Xeon), summing to 2.2 min.", "Together these used 37 vCPU-minutes."]}}